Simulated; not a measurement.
{"formula": "Ni2GeO4", "space_group": "Fd-3m", "property": "vacancy", "of": {"defect": "O vacancy", "charge": 0}, "method": {"name": "r²SCAN+U (U = 2.4 eV on Ni) supercell, relaxed in a fixed cell", "program": "dft"}, "notes": ["It is in an antiferromagnetic supercell of 112 atoms that repeats every 11.7 Å.", "With a U, the energy of elemental O has a shift that is fitted to measured formation enthalpies.", "In the compound the chemical potential of O is at most its element's, and wherever it is lower, the vacancy costs less by as much.", "Only the neutral defect was calculated, though in a crystal with a gap a charged one may cost less.", "The remaining notes are on the crystal's structure and ground state.", "In our tests on oxides of divalent Mn or Ni, the gap in r²SCAN with a U was mostly too narrow, by up to 1.8 eV.", "r²SCAN+U can choose the wrong magnetic order, or give one to a crystal that really has none."], "caution": "Some of these results are doubtful; see the notes after them.", "values": {"formation_energy_with_its_atom_put_in_its_element_eV": 4.36, "element_as": "O₂'s fitted energy", "change_of_net_moment_muB": 0.0}, "structure": {"origin_choice": 2, "cell": {"a": 8.239}, "sites": [["Ni", "16c", 0, 0, 0], ["Ge", "8b", 0.375, 0.375, 0.375], ["O", "32e", 0.2503, 0.2503, 0.2503]], "relaxed_in": "r²SCAN+U (U = 2.4 eV on Ni)", "starting_structure": "a calculated one from the Materials Project"}, "ground_state": {"method": "r²SCAN+U", "program": "dft", "energy_above_hull_meV_per_atom": 0, "magnetic_order": "antiferromagnetic"}, "notes_on_the_results": {"notes": ["A magnetic order or a slight distortion makes its O atoms unlike, and this is the cheapest that was calculated.", "Relaxing moves the nearest atoms: 1 Ge by 0.20 Å inwards; 3 Ni by 0.01 Å inwards on average.", "The crystal's gap in r²SCAN+U is 2.82 eV, and the vacancy leaves 1.0 electrons in it, about 0.5 eV above the valence band. Its empty levels lie down to about 0.1 eV under the conduction band, and further filled levels lie up to about 0.1 eV above the valence band.", "Taken as a simple anion's, the vacancy frees two electrons. A U can hold them on single atoms, so relaxations were started with them on chosen atoms, and with none chosen. In the lowest, no single atom with a U takes up much of them. Every start ended in that state. Other placements may be lower.", "A learned potential (PET-OMat) gave DFT its first guesses, and found no other low minimum by pushing the atoms around this vacancy. Also relaxed: another O, 0.06 eV higher (its largest move is Ge's 0.21 Å and its highest filled level lies about 0.5 eV above the valence band).", "The remaining notes are on the crystal's structure and ground state.", "Learned potentials relaxed some other structures of this formula and put them higher, and DFT didn't calculate them, so one may still be lower."]}, "run_times": {"this_property": ["The learned potential PET-OMat, relaxations of a supercell with a vacancy (111 atoms, 2 defect positions): 83 s on 16 vCPUs (AMD EPYC).", "r²SCAN+U relaxation in a fixed cell, 7 runs (2×2×2 k-mesh, spin-polarised): from 1.7 min (112 atoms, 4 steps) to 5.5 min (111 atoms, 6 steps) on 16 vCPUs, summing to 21 min.", "r²SCAN+U single point, 2 runs (28 atoms, spin-polarised): 20 s (32 k-points) and 21 s (64 k-points) on 4 vCPUs.", "r²SCAN+U single point, 2 runs (111 atoms, 16 k-points, spin-polarised): 3.1 to 3.4 min each on 16 vCPUs (AMD EPYC).", "Together these used 7.6 vCPU-hours.", "Its runs, timed or not, include those on the perfect crystal, but not any shared ones behind its element's energy."]}}